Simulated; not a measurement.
{"formula": "BaSr8Au4", "space_group": "C2/m", "property": "Mössbauer parameters", "of": {"nucleus": "197Au"}, "method": {"name": "r²SCAN", "program": "dft", "known_error": "Those of linear gold(I) were 11 to 38% too small, and those of square-planar gold(III) up to 1.9 mm/s off, most of all where the measured one is near zero. These runs use the DFT code's usual PAW data, as the ground state did."}, "notes": ["The hyperfine field rests on the calculated magnetic order, leaves out its orbital and dipolar parts, which can be as large, and isn't given as a value. It has hardly been tested at this nucleus, and may be several times off.", "Spin–orbit coupling is left out, which can move the gradients at and beside Au. In our tests it moved some heavy elements' by next to nothing, and Bi's in Bi₂Se₃ by over half.", "The gradients are those of the magnetic state, whose order, uneven filling of the orbitals or slight distortion can give a site a gradient or an asymmetry that the structure's symmetry forbids.", "Where the asymmetry is near 1, the signs and Vzz's axis say little.", "The line was fitted to shifts from −1.47 to +2.45 mm/s, so one outside that range may be further off.", "The remaining notes are on the crystal's structure and ground state.", "r²SCAN can give a metal moments that are too large, or that the real one lacks, and can choose the wrong order."], "caution": "Some of these results are doubtful; see the notes after them.", "values": {"sites": {"Au1": {"isomer_shift_mm_per_s": null, "quadrupole_splitting_mm_per_s": 0.21, "Vzz_1e21_V_per_m2": 1.79, "asymmetry": 0.9, "Vzz_axis": "at 25° to its shortest bond (to Sr)", "contact_hyperfine_field_T": null}, "Au2": {"isomer_shift_mm_per_s": null, "quadrupole_splitting_mm_per_s": 0.23, "Vzz_1e21_V_per_m2": 2.17, "asymmetry": 0.14, "Vzz_axis": "along a", "contact_hyperfine_field_T": null}}}, "structure": {"cell": {"a": 22.073, "b": 4.541, "c": 15.019, "beta": 130.46}, "sites": [["Ba", "2a", 0, 0, 0], ["Sr", "4i", 0.0384, 0, 0.7385], ["Sr", "4i", 0.2908, 0, 0.9276], ["Sr", "4i", 0.331, 0, 0.6565], ["Sr", "4i", 0.3666, 0, 0.4069], ["Au", "4i", 0.1451, 0, 0.4624], ["Au", "4i", 0.337, 0, 0.1744]], "relaxed_in": "r²SCAN", "starting_structure": "a calculated one from the Alexandria database"}, "ground_state": {"method": "r²SCAN", "program": "dft", "energy_above_hull_meV_per_atom": 24, "magnetic_order": "ferromagnetic", "kind_of_order_is_decided_in_this_method": false}, "notes_on_the_results": {"notes": ["The parameters are for atoms at rest. Velocities are for the γ ray of 77.3 keV. The splitting has the sign of eQVzz, for the ground level's tabulated quadrupole moment Q of +547 mb (Stone, IAEA, INDC(NDS)-0833, 2021). A site's number counts its element's sites in the structure's order.", "At Au1 the isomer shift comes out as +8.56 mm/s.", "At Au1, a coarser mesh of k-points changes the quadrupole splitting by 0.01 mm/s.", "At Au1 the calculation gives a contact hyperfine field of −2.1 T, counted as positive along the crystal's net spin moment.", "At Au2 the isomer shift comes out as +8.65 mm/s.", "At Au2 the calculation gives a contact hyperfine field of −10.7 T, counted as positive along the crystal's net spin moment.", "By Löwdin's projections in the DFT code, Au1's d orbitals hold 9.69 electrons, and dxy + dx²−y² − (dxz + dyz)/2 − dz² is 0.00, with z along the axis of Vzz; Au2's d orbitals hold 9.69 electrons, and dxy + dx²−y² − (dxz + dyz)/2 − dz² is 0.00, with z along the axis of Vzz. These counts move charge from anions to cations, so they compare only between sites with like neighbours, and to about 0.03 electron. A positive imbalance makes Vzz more positive, but uneven p orbitals, which aren't counted, often outweigh it.", "The isomer shift is against a source in Pt, from the density at the nucleus by a straight line that is fitted to the measured shifts of 12 sites. It misses those by nearly a fifth of their range, so the shift isn't given as a value.", "The remaining notes are on the crystal's structure and ground state.", "The magnetic order is undecided, since the lowest states are too close to rank with confidence."]}, "run_times": {"this_property": ["r²SCAN single point with electric field gradients (13 atoms, 375 k-points, spin-polarised): 8.6 min on 16 vCPUs (Intel Xeon).", "r²SCAN single point with electric field gradients on a coarser k-mesh as a check (13 atoms, 192 k-points, spin-polarised): 4.4 min on 16 vCPUs (Intel Xeon).", "r²SCAN single point, 2 runs (13 atoms, 192 k-points, spin-polarised): 4.0 to 6.2 min each on 16 vCPUs (AMD EPYC).", "Together these used 6.2 vCPU-hours."]}}